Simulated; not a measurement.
{"material": "ZnS₀.₃₇₅Te₀.₆₂₅/InP on InP(110)", "family": "junctions between semiconductors of different families", "design": {"substrate": "InP", "face": "110", "first": "ZnS0.375Te0.625", "second": "InP"}, "junction": "ZnS₀.₃₇₅Te₀.₆₂₅/InP on InP(110)", "substrate": "InP", "face": "110", "method": "VASP. Each layer is strained to the substrate's lattice and relaxed in r²SCAN+rVV10. Its band edges are HSE06's, plus the shift that spin–orbit coupling gives the valence edge in r²SCAN. A superlattice of the two, relaxed in r²SCAN, lines them up. An alloy's conduction edge is the centre of its lowest unfolded valley. Its valence edge comes from the centre of its cell's three top levels, split again by the standard three-band formula, with its parents' calculated splitting under this strain and the cell's own strength of spin–orbit coupling.", "check_against_measurements": {"summary": "Against 14 measured junctions between families, the barrier for holes missed by 0.38 eV on average and by up to 0.75. Ten have germanium or its tin alloy as one side, six of them from one laboratory, and all ten steps came out too large in size. Only two join a III–V to a II–VI, and both came out about 0.2 eV too small. The other two, with silicon and copper chloride, came out 0.6 eV too small, and silicon-rich layers were left out of these rules after that was seen. Ten were measured on (001), where the offset depends on the interface's make-up, and all were calculated on (110). Barriers for electrons missed by 0.34 on average, their changes were no better than predicting none, and the gaps weren't scored.", "properties": {"barrier for holes": {"bar": "missed, with values 0.38 eV off on average against a bar of 0.34, though its error in a change is 0.17 where predicting no change has 0.49", "least_change_taken_as_resolved": "0.65 eV"}}, "failed": {"barrier for electrons": "an error in a change of 0.34 eV, against a bar of 0.17 and 0.33 for predicting no change"}}, "limits": "The atoms are at rest and the interfaces abrupt. Each layer is taken as coherent and uniform, whether or not it could be grown so. This method's gaps are mostly too small, by up to about 0.3 eV in cubic III–V compounds, 0.5 in cubic II–VI ones and 0.9 in ZnO, so it can close a narrow gap that is really open. Real interfaces between families mix and dope each other, which is left out. Against the centre of the top levels in cells of 256 atoms, in r²SCAN without spin–orbit coupling, an alloy's valence edge was mostly within 0.04 eV, but up to 0.12 too low in alloys of very unlike anions, whose highest, partly localised level lay up to 0.18 above it. The small cell also mixes the valleys, so the conduction edge can lie 0.3 eV above the cell's lowest level, and is then uncertain by about 0.1.", "definition": "A barrier is the step in energy that a carrier meets in passing from the first layer into the second, as the mean of the superlattice's two interfaces. For electrons it is the second layer's conduction edge less the first's, and for holes the first layer's valence edge less the second's.", "barriers_eV": {"HSE06": {"electrons": -0.524, "holes": -0.034}, "HSE06 with spin–orbit coupling": {"electrons": -0.524, "holes": 0.118}}, "alignment_as_calculated": "of type II, with electrons in the second layer and holes in the first, whose edges lie 1.27 eV apart, though its smaller barrier is near enough to zero for the method's error to change the type", "first_layer": {"material": "ZnS0.375Te0.625", "cell": "one special quasirandom structure of 32 atoms", "unstrained_a_by_Vegards_law_A": 5.818, "mean_strain_in_plane_percent": 1.15, "strain_along_growth_axis_percent": -0.66, "mean_tensile_stress_in_plane_GPa": 1.4, "mean_bond_lengths_A": {"Zn–S": 2.395, "Zn–Te": 2.625}, "band_gap_eV": {"HSE06": 1.97, "HSE06 with spin–orbit coupling": 1.79}, "HSE06_valleys_above_conduction_edge_eV": {"Γ": [0.0], "L": [0.84, 0.86, 0.96, 0.96], "X": [1.16, 1.16, 1.11], "Δ": [1.21, 1.21, 1.16]}, "splitting_of_top_two_valence_bands_from_its_parents_under_this_strain_eV": 0.084, "small_cells_own_highest_level_above_the_valence_edge_eV": 0.06, "structure_before_relaxing": {"cell_A": [[8.323, 0.0, 0.0], [0.0, 11.77, 0.0], [0.0, 0.0, 8.172]], "symbols": ["Zn", "S", "Zn", "S", "Zn", "Te", "Zn", "S", "Zn", "Te", "Zn", "Te", "Zn", "Te", "Zn", "S", "Zn", "S", "Zn", "Te", "Zn", "Te", "Zn", "S", "Zn", "Te", "Zn", "Te", "Zn", "Te", "Zn", "Te"], "positions_A": [[0.0, 0.0, 1.021], [0.0, 1.471, 3.064], [2.081, 2.942, 3.064], [2.081, 4.414, 1.021], [0.0, 0.0, 5.107], [0.0, 1.471, 7.15], [2.081, 2.942, 7.15], [2.081, 4.414, 5.107], [0.0, 5.885, 1.021], [0.0, 7.356, 3.064], [2.081, 8.828, 3.064], [2.081, 10.299, 1.021], [0.0, 5.885, 5.107], [0.0, 7.356, 7.15], [2.081, 8.828, 7.15], [2.081, 10.299, 5.107], [4.161, 0.0, 1.021], [4.161, 1.471, 3.064], [6.242, 2.942, 3.064], [6.242, 4.414, 1.021], [4.161, 0.0, 5.107], [4.161, 1.471, 7.15], [6.242, 2.942, 7.15], [6.242, 4.414, 5.107], [4.161, 5.885, 1.021], [4.161, 7.356, 3.064], [6.242, 8.828, 3.064], [6.242, 10.299, 1.021], [4.161, 5.885, 5.107], [4.161, 7.356, 7.15], [6.242, 8.828, 7.15], [6.242, 10.299, 5.107]]}, "structure_after_relaxing": {"cell_A": [[8.323, 0.0, 0.0], [0.0, 11.77, 0.0], [0.0, 0.0, 8.174]], "symbols": ["Zn", "S", "Zn", "S", "Zn", "Te", "Zn", "S", "Zn", "Te", "Zn", "Te", "Zn", "Te", "Zn", "S", "Zn", "S", "Zn", "Te", "Zn", "Te", "Zn", "S", "Zn", "Te", "Zn", "Te", "Zn", "Te", "Zn", "Te"], "positions_A": [[0.016, 0.223, 1.211], [0.048, 1.579, 3.135], [2.081, 2.922, 3.092], [2.081, 4.304, 1.079], [0.161, 0.053, 4.957], [0.048, 1.557, 7.114], [2.081, 3.18, 7.142], [2.081, 4.327, 5.053], [0.198, 5.721, 1.041], [0.058, 7.275, 3.111], [2.08, 8.927, 3.24], [2.081, 10.388, 1.058], [0.009, 5.567, 5.08], [0.056, 7.271, 7.103], [2.08, 8.983, 6.96], [2.08, 10.412, 5.054], [4.147, 0.223, 1.211], [4.113, 1.579, 3.135], [6.242, 2.799, 3.207], [6.242, 4.348, 1.057], [4.0, 0.053, 4.957], [4.114, 1.557, 7.114], [6.242, 3.029, 6.961], [6.242, 4.33, 5.029], [3.963, 5.721, 1.041], [4.103, 7.275, 3.111], [6.242, 8.741, 3.058], [6.242, 10.409, 1.065], [4.152, 5.567, 5.08], [4.105, 7.271, 7.103], [6.241, 8.801, 7.155], [6.242, 10.39, 5.066]]}}, "second_layer": {"material": "InP", "cell": "four atoms", "unstrained_a_by_Vegards_law_A": 5.885, "mean_strain_in_plane_percent": 0.0, "strain_along_growth_axis_percent": -0.0, "mean_tensile_stress_in_plane_GPa": -0.0, "mean_bond_lengths_A": {"In–P": 2.548}, "band_gap_eV": {"HSE06": 1.411, "HSE06 with spin–orbit coupling": 1.384}, "HSE06_valleys_above_conduction_edge_eV": {"Γ": [0.0], "L": [0.81, 0.81, 0.81, 0.81], "X": [0.97, 0.97, 0.97], "Δ": [1.04, 1.04, 1.04]}, "r2SCAN_splitting_of_top_two_valence_bands_eV": 0.0, "structure_before_relaxing": {"cell_A": [[4.161, 0.0, 0.0], [0.0, 5.885, 0.0], [0.0, 0.0, 4.161]], "symbols": ["In", "P", "In", "P"], "positions_A": [[0.0, 0.0, 1.04], [0.0, 1.471, 3.121], [2.081, 2.942, 3.121], [2.081, 4.414, 1.04]]}, "structure_after_relaxing": {"cell_A": [[4.161, 0.0, 0.0], [0.0, 5.885, 0.0], [0.0, 0.0, 4.161]], "symbols": ["In", "P", "In", "P"], "positions_A": [[0.0, 0.0, 1.04], [0.0, 1.471, 3.121], [2.081, 2.942, 3.121], [2.081, 4.414, 1.04]]}}, "superlattice_before_relaxing": {"cell_A": [[8.323, 0.0, 0.0], [0.0, 11.77, 0.0], [0.0, 0.0, 32.993]], "symbols": ["Zn", "S", "Zn", "S", "Zn", "Te", "Zn", "S", "Zn", "Te", "Zn", "Te", "Zn", "Te", "Zn", "S", "Zn", "S", "Zn", "Te", "Zn", "Te", "Zn", "S", "Zn", "Te", "Zn", "Te", "Zn", "Te", "Zn", "Te", "Zn", "S", "Zn", "S", "Zn", "Te", "Zn", "S", "Zn", "Te", "Zn", "Te", "Zn", "Te", "Zn", "S", "Zn", "S", "Zn", "Te", "Zn", "Te", "Zn", "S", "Zn", "Te", "Zn", "Te", "Zn", "Te", "Zn", "Te", "In", "P", "In", "P", "In", "P", "In", "P", "In", "P", "In", "P", "In", "P", "In", "P", "In", "P", "In", "P", "In", "P", "In", "P", "In", "P", "In", "P", "In", "P", "In", "P", "In", "P", "In", "P", "In", "P", "In", "P", "In", "P", "In", "P", "In", "P", "In", "P", "In", "P", "In", "P", "In", "P", "In", "P", "In", "P", "In", "P", "In", "P", "In", "P"], "positions_A": [[0.016, 0.223, 1.211], [0.048, 1.579, 3.135], [2.081, 2.922, 3.092], [2.081, 4.304, 1.079], [0.161, 0.053, 4.957], [0.048, 1.557, 7.114], [2.081, 3.18, 7.142], [2.081, 4.327, 5.053], [0.198, 5.721, 1.041], [0.058, 7.275, 3.111], [2.08, 8.927, 3.24], [2.081, 10.388, 1.058], [0.009, 5.567, 5.08], [0.056, 7.271, 7.103], [2.08, 8.983, 6.96], [2.08, 10.412, 5.054], [4.147, 0.223, 1.211], [4.113, 1.579, 3.135], [6.242, 2.799, 3.207], [6.242, 4.348, 1.057], [4.0, 0.053, 4.957], [4.114, 1.557, 7.114], [6.242, 3.029, 6.961], [6.242, 4.33, 5.029], [3.963, 5.721, 1.041], [4.103, 7.275, 3.111], [6.242, 8.741, 3.058], [6.242, 10.409, 1.065], [4.152, 5.567, 5.08], [4.105, 7.271, 7.103], [6.241, 8.801, 7.155], [6.242, 10.39, 5.066], [0.016, 0.223, 9.385], [0.048, 1.579, 11.309], [2.081, 2.922, 11.266], [2.081, 4.304, 9.253], [0.161, 0.053, 13.13], [0.048, 1.557, 15.288], [2.081, 3.18, 15.315], [2.081, 4.327, 13.227], [0.198, 5.721, 9.215], [0.058, 7.275, 11.285], [2.08, 8.927, 11.414], [2.081, 10.388, 9.231], [0.009, 5.567, 13.254], [0.056, 7.271, 15.276], [2.08, 8.983, 15.133], [2.08, 10.412, 13.227], [4.147, 0.223, 9.385], [4.113, 1.579, 11.309], [6.242, 2.799, 11.38], [6.242, 4.348, 9.231], [4.0, 0.053, 13.13], [4.114, 1.557, 15.288], [6.242, 3.029, 15.134], [6.242, 4.33, 13.202], [3.963, 5.721, 9.215], [4.103, 7.275, 11.285], [6.242, 8.741, 11.231], [6.242, 10.409, 9.238], [4.152, 5.567, 13.254], [4.105, 7.271, 15.276], [6.241, 8.801, 15.328], [6.242, 10.39, 13.24], [0.0, 0.0, 17.388], [0.0, 1.471, 19.468], [2.081, 2.942, 19.468], [2.081, 4.414, 17.388], [0.0, 0.0, 21.549], [0.0, 1.471, 23.63], [2.081, 2.942, 23.63], [2.081, 4.414, 21.549], [0.0, 0.0, 25.71], [0.0, 1.471, 27.791], [2.081, 2.942, 27.791], [2.081, 4.414, 25.71], [0.0, 0.0, 29.872], [0.0, 1.471, 31.952], [2.081, 2.942, 31.952], [2.081, 4.414, 29.872], [0.0, 5.885, 17.388], [0.0, 7.356, 19.468], [2.081, 8.828, 19.468], [2.081, 10.299, 17.388], [0.0, 5.885, 21.549], [0.0, 7.356, 23.63], [2.081, 8.828, 23.63], [2.081, 10.299, 21.549], [0.0, 5.885, 25.71], [0.0, 7.356, 27.791], [2.081, 8.828, 27.791], [2.081, 10.299, 25.71], [0.0, 5.885, 29.872], [0.0, 7.356, 31.952], [2.081, 8.828, 31.952], [2.081, 10.299, 29.872], [4.161, 0.0, 17.388], [4.161, 1.471, 19.468], [6.242, 2.942, 19.468], [6.242, 4.414, 17.388], [4.161, 0.0, 21.549], [4.161, 1.471, 23.63], [6.242, 2.942, 23.63], [6.242, 4.414, 21.549], [4.161, 0.0, 25.71], [4.161, 1.471, 27.791], [6.242, 2.942, 27.791], [6.242, 4.414, 25.71], [4.161, 0.0, 29.872], [4.161, 1.471, 31.952], [6.242, 2.942, 31.952], [6.242, 4.414, 29.872], [4.161, 5.885, 17.388], [4.161, 7.356, 19.468], [6.242, 8.828, 19.468], [6.242, 10.299, 17.388], [4.161, 5.885, 21.549], [4.161, 7.356, 23.63], [6.242, 8.828, 23.63], [6.242, 10.299, 21.549], [4.161, 5.885, 25.71], [4.161, 7.356, 27.791], [6.242, 8.828, 27.791], [6.242, 10.299, 25.71], [4.161, 5.885, 29.872], [4.161, 7.356, 31.952], [6.242, 8.828, 31.952], [6.242, 10.299, 29.872]]}, "superlattice_after_relaxing": {"cell_A": [[8.323, 0.0, 0.0], [0.0, 11.77, 0.0], [0.0, 0.0, 32.993]], "symbols": ["Zn", "S", "Zn", "S", "Zn", "Te", "Zn", "S", "Zn", "Te", "Zn", "Te", "Zn", "Te", "Zn", "S", "Zn", "S", "Zn", "Te", "Zn", "Te", "Zn", "S", "Zn", "Te", "Zn", "Te", "Zn", "Te", "Zn", "Te", "Zn", "S", "Zn", "S", "Zn", "Te", "Zn", "S", "Zn", "Te", "Zn", "Te", "Zn", "Te", "Zn", "S", "Zn", "S", "Zn", "Te", "Zn", "Te", "Zn", "S", "Zn", "Te", "Zn", "Te", "Zn", "Te", "Zn", "Te", "In", "P", "In", "P", "In", "P", "In", "P", "In", "P", "In", "P", "In", "P", "In", "P", "In", "P", "In", "P", "In", "P", "In", "P", "In", "P", "In", "P", "In", "P", "In", "P", "In", "P", "In", "P", "In", "P", "In", "P", "In", "P", "In", "P", "In", "P", "In", "P", "In", "P", "In", "P", "In", "P", "In", "P", "In", "P", "In", "P", "In", "P", "In", "P"], "positions_A": [[0.012, 0.332, 1.086], [0.052, 1.605, 3.099], [2.081, 2.966, 3.112], [2.081, 4.354, 1.094], [0.157, 0.077, 4.922], [0.043, 1.582, 7.087], [2.081, 3.198, 7.13], [2.081, 4.367, 5.055], [0.196, 5.814, 0.872], [0.066, 7.288, 3.048], [2.081, 8.946, 3.275], [2.081, 10.463, 1.139], [0.006, 5.611, 5.047], [0.052, 7.31, 7.076], [2.079, 9.019, 6.965], [2.08, 10.444, 5.066], [4.15, 0.332, 1.086], [4.111, 1.605, 3.099], [6.242, 2.813, 3.234], [6.242, 4.412, 1.128], [4.004, 0.077, 4.922], [4.118, 1.582, 7.087], [6.242, 3.068, 6.971], [6.242, 4.363, 5.037], [3.966, 5.814, 0.872], [4.095, 7.288, 3.048], [6.242, 8.747, 3.046], [6.243, 10.468, 1.082], [4.156, 5.611, 5.047], [4.106, 7.31, 7.076], [6.24, 8.843, 7.145], [6.242, 10.412, 5.042], [0.014, 0.249, 9.359], [0.05, 1.62, 11.275], [2.08, 2.969, 11.248], [2.08, 4.347, 9.23], [0.151, 0.081, 13.077], [0.025, 1.596, 15.225], [2.081, 3.227, 15.317], [2.08, 4.354, 13.211], [0.196, 5.763, 9.192], [0.061, 7.302, 11.281], [2.08, 8.965, 11.433], [2.08, 10.417, 9.239], [0.0, 5.594, 13.255], [0.027, 7.381, 15.22], [2.078, 9.092, 15.235], [2.08, 10.455, 13.242], [4.147, 0.249, 9.359], [4.11, 1.62, 11.275], [6.242, 2.84, 11.394], [6.242, 4.387, 9.241], [4.01, 0.08, 13.077], [4.136, 1.596, 15.225], [6.242, 3.177, 15.313], [6.241, 4.342, 13.256], [3.964, 5.764, 9.192], [4.099, 7.302, 11.281], [6.241, 8.764, 11.25], [6.242, 10.431, 9.244], [4.16, 5.595, 13.255], [4.13, 7.381, 15.22], [6.24, 8.944, 15.435], [6.241, 10.427, 13.247], [0.004, -0.104, 17.495], [-0.002, 1.44, 19.5], [2.081, 2.904, 19.421], [2.08, 4.381, 17.344], [0.003, -0.029, 21.585], [0.003, 1.443, 23.66], [2.081, 2.914, 23.631], [2.081, 4.365, 21.532], [0.002, -0.028, 25.743], [-0.004, 1.411, 27.85], [2.081, 2.881, 27.813], [2.081, 4.364, 25.733], [0.004, -0.045, 29.966], [0.015, 1.456, 32.035], [2.081, 2.909, 31.912], [2.081, 4.402, 29.866], [0.001, 5.801, 17.556], [-0.002, 7.351, 19.539], [2.081, 8.808, 19.411], [2.08, 10.23, 17.285], [0.003, 5.842, 21.589], [0.003, 7.318, 23.657], [2.081, 8.794, 23.609], [2.081, 10.265, 21.52], [0.002, 5.841, 25.732], [-0.002, 7.337, 27.791], [2.081, 8.801, 27.765], [2.081, 10.272, 25.691], [0.004, 5.87, 29.867], [0.03, 7.227, 32.011], [2.081, 8.709, 31.865], [2.081, 10.255, 29.863], [4.156, -0.104, 17.495], [4.163, 1.44, 19.5], [6.242, 2.914, 19.408], [6.242, 4.377, 17.318], [4.158, -0.029, 21.585], [4.159, 1.443, 23.66], [6.242, 2.908, 23.607], [6.242, 4.371, 21.518], [4.161, -0.028, 25.743], [4.166, 1.411, 27.85], [6.243, 2.893, 27.769], [6.243, 4.37, 25.696], [4.159, -0.045, 29.966], [4.147, 1.456, 32.035], [6.243, 2.84, 31.798], [6.243, 4.406, 29.815], [4.159, 5.801, 17.556], [4.164, 7.351, 19.539], [6.242, 8.818, 19.479], [6.241, 10.231, 17.37], [4.159, 5.842, 21.589], [4.16, 7.318, 23.657], [6.242, 8.789, 23.639], [6.242, 10.275, 21.571], [4.16, 5.841, 25.732], [4.165, 7.337, 27.791], [6.243, 8.814, 27.786], [6.243, 10.275, 25.709], [4.158, 5.87, 29.867], [4.132, 7.227, 32.011], [6.243, 8.652, 31.895], [6.243, 10.238, 29.902]]}, "run_times": ["r²SCAN+rVV10 relaxation of a strained layer in VASP, 2 runs (4 to 32 atoms): 53 to 2,290 s each on 16 vCPUs (AMD EPYC, Intel Xeon).", "r²SCAN and HSE06 levels of a strained layer in VASP, 2 runs (4 to 32 atoms): 90 to 1,612 s each on 16 vCPUs (AMD EPYC, Intel Xeon).", "r²SCAN levels of a strained layer, without and with spin–orbit coupling, in VASP, 2 runs (4 to 32 atoms): 52 to 898 s each on 16 vCPUs (AMD EPYC, Intel Xeon).", "r²SCAN relaxation of the superlattice in VASP (128 atoms): 2,070 s on 60 vCPUs (Intel Xeon)."]}